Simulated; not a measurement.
{"material": "RhAs on SiGe(001)", "family": "metallic compounds on silicon and germanium", "design": {"semiconductor": "SiGe", "face": "(001)", "contact": "RhAs"}, "name": "RhAs on SiGe(001)", "semiconductor": "SiGe", "semiconductor_face": "(001)", "contact": "RhAs", "contact_structure": "relaxed from COD 9017395", "contact_space_group": "Pnma", "spin": "none, so any magnetic order is left out", "terminating_element": null, "segregated_element": null, "method": "Periodic cells of alternating semiconductor and contact, each with two interfaces and its own orientation of the contact, which takes the strain. The learned potential PET-MAD chose each cell's endings and arrangement. Our DFT code then relaxed all but the semiconductor's middle in r²SCAN (PAW, 480 eV). A barrier joins r²SCAN's Fermi level to the bulk's HSE06 band edges through the electrostatic potential in that middle, with spin–orbit coupling in the valence edge. It and the interface energy are means of the cell's two interfaces. The interface energy is against the bulk semiconductor and the strained contact, whose strain energy is the learned potential's, at the chemical potentials given, which are in the middle of any range that is left free, and against the pure element for any added atoms. That with no reservoir has each cell at the potentials that favour it least, of those that the two crystals allow. A relaxation has settled once its forces are under 0.12 eV/Å and the next step promises under 0.03 eV, or once they are under 0.35 eV/Å and two steps have gained under 0.03 eV.", "check_against_measurements": {"summary": "This method failed its comparison with measurements on such contacts. Against published barriers of 12 compound contacts on Si and Ge, half of them sputtered nitrides and most with one reading, it was 0.30 eV off (root mean square). The difference between two contacts was 0.36 eV off, which is worse than the 0.26 eV of predicting none, and had the right sign in only 7 of 18 pairs that differ by 0.2 eV or more. Three of the nitrides, including the worst miss, had an amorphous layer at the interface, which the calculation lacks, but it fails without them too. SiGe and interface energies are unchecked. So these values are this method's, and aren't known to be a real contact's.", "properties": {}}, "notes": ["arsenic's chemical potential is against its layers as r²SCAN relaxed them, which lie much further apart than in grey arsenic", "every interface is clean and at 0 K; the search lets the outer 3 to 4 Å of each crystal mix, which for a reactive metal can take up most or all of the contact, as that may be only 11 Å thick", "the search is short and can miss the lowest arrangement, and the barriers have no image lowering or band bending", "the k-mesh is shifted to leave out the zone's centre, so states at a band's very edge aren't sampled; a negative barrier means that the Fermi level lies in the band, and its size is rough", "VASP supplied the band edges' small steps from the k-mesh to the true extrema, and the spin–orbit shift", "SiGe is an ordered crystal, which stands for the alloy with equal parts"], "caution": "Some of these results are doubtful; see the notes after them.", "electron_barrier_eV": 0.85, "hole_barrier_eV": 0.19, "hse06_band_gap_eV": 1.03, "interface_energy_J_per_m2": 0.11, "interface_energy_with_no_reservoir_J_per_m2": 0.74, "values_are": "means over the cells", "cells_without_a_result": 0, "barrier_standard_error_eV": 0.14, "barrier_standard_error_is": "from the 0.14 eV by which such a contact's cells usually scatter", "chemical_potentials_against_the_elements_eV": {"Si": 0.01, "Ge": 0.01, "Rh": -0.52, "As": -0.52}, "cells": [{"contact_face": "(001)", "contact_strains_percent": [2.3, -2.3], "area_angstrom2": 61.5, "formula": "As30Ge36Rh39Si40", "electron_barrier_eV": 0.85, "hole_barrier_eV": 0.19, "interface_energy_J_per_m2": 0.11, "rough_electron_barriers_at_the_semiconductors_upper_and_lower_faces_from_the_field_in_its_middle_eV": [0.92, 0.78], "k_mesh": [6, 2, 1], "largest_force_eV_per_angstrom": 0.068, "relaxation_settled": true, "thickest_mixed_layer_angstrom": 1.6, "contact_atoms": 69, "contact_atoms_over_3.6_angstrom_from_the_semiconductors": 42, "structure_from_the_learned_potential": {"lattice_angstrom": [[3.921, 3.921, 0.0], [-7.841, 7.841, 0.0], [-4.521, 3.166, 42.949]], "species": ["Rh", "Rh", "Rh", "As", "As", "As", "As", "As", "As", "Rh", "Rh", "Rh", "Rh", "Rh", "Rh", "Si", "Si", "Si", "Si", "Ge", "Rh", "Rh", "Ge", "Ge", "Ge", "Si", "Si", "Si", "Si", "Ge", "Ge", "Ge", "Ge", "Si", "Si", "Si", "Si", "Ge", "Ge", "Ge", "Ge", "Si", "Si", "Si", "Si", "Ge", "Ge", "Ge", "Ge", "Si", "Si", "Si", "Si", "Ge", "Ge", "Ge", "Ge", "Si", "Si", "Si", "Si", "Ge", "Ge", "Ge", "Ge", "Si", "Si", "Si", "Si", "Ge", "Ge", "Ge", "Ge", "Si", "Si", "Si", "Si", "Ge", "Ge", "Ge", "Ge", "Si", "Si", "Si", "Si", "Ge", "Ge", "Ge", "Rh", "Ge", "Si", "Si", "Si", "Si", "Rh", "Rh", "Rh", "Rh", "Rh", "Rh", "As", "As", "As", "As", "As", "As", "Rh", "Rh", "Rh", "Rh", "Rh", "Rh", "As", "As", "As", "As", "As", "As", "Rh", "Rh", "Rh", "Rh", "Rh", "Rh", "As", "As", "As", "As", "As", "As", "Rh", "Rh", "Rh", "Rh", "Rh", "Rh", "As", "As", "As", "As", "As", "As", "Rh", "Rh", "Rh"], "cartesian_positions_angstrom": [[-0.76, 7.332, -15.911], [1.83, 4.71, -15.908], [-3.387, 9.952, -15.869], [-0.646, 4.862, -15.231], [1.91, 2.209, -15.195], [-3.264, 7.484, -15.183], [-0.953, 2.027, -14.182], [-3.518, 4.67, -14.135], [-6.129, 7.159, -14.064], [3.186, 3.428, -13.507], [0.492, 6.098, -13.476], [-2.042, 8.539, -13.441], [-1.356, 4.082, -12.853], [-4.041, 6.749, -12.791], [1.039, 1.74, -12.776], [-4.18, 9.126, -12.337], [1.202, 4.091, -12.293], [-1.67, 6.441, -12.297], [-0.019, 0.236, -11.337], [-3.184, 3.676, -11.25], [-0.067, 5.404, -10.735], [-5.468, 8.079, -10.634], [-3.913, 5.962, -10.426], [-0.059, 2.688, -10.357], [-3.826, 9.995, -10.077], [1.746, 5.844, -9.206], [-1.816, 5.844, -9.151], [1.873, 2.006, -8.982], [-5.753, 5.872, -8.895], [-2.022, 3.891, -7.712], [-1.904, 7.746, -7.634], [1.96, 3.992, -7.624], [-5.86, 7.876, -7.571], [3.908, 3.928, -6.232], [-0.046, 3.918, -6.287], [-3.899, 3.914, -6.236], [-3.872, 7.846, -6.247], [0.0, 1.96, -4.852], [0.0, 5.881, -4.852], [-3.921, 5.881, -4.852], [-3.921, 9.802, -4.852], [-1.96, 9.802, -3.465], [1.96, 1.96, -3.465], [-1.96, 1.96, -3.465], [-1.96, 5.881, -3.465], [-5.881, 7.841, -2.079], [1.96, 3.921, -2.079], [-1.96, 3.921, -2.079], [-1.96, 7.841, -2.079], [-3.921, 3.921, -0.693], [-3.921, 7.841, -0.693], [3.921, 3.921, -0.693], [0.0, 3.921, -0.693], [-3.921, 5.881, 0.693], [-3.921, 9.802, 0.693], [0.0, 1.96, 0.693], [0.0, 5.881, 0.693], [-1.96, 1.96, 2.079], [-1.96, 5.881, 2.079], [-5.881, 5.881, 2.079], [1.96, 1.96, 2.079], [-1.96, 3.921, 3.465], [-1.96, 7.841, 3.465], [-5.881, 7.841, 3.465], [1.96, 3.921, 3.465], [3.921, 3.921, 4.852], [0.0, 3.921, 4.852], [0.0, 7.841, 4.852], [-3.921, 7.841, 4.852], [-0.027, 1.954, 6.242], [0.016, 5.89, 6.251], [-3.913, 5.879, 6.248], [-3.914, 9.795, 6.244], [-5.9, 9.795, 7.602], [-1.953, 9.756, 7.646], [-1.944, 5.879, 7.637], [-1.964, 2.006, 7.684], [-5.875, 7.826, 8.982], [1.891, 3.902, 8.984], [-1.874, 7.8, 9.067], [-1.932, 3.983, 9.096], [3.869, 3.937, 10.291], [-3.897, 7.763, 10.356], [0.064, 7.731, 10.558], [0.034, 4.094, 10.568], [-4.101, 9.774, 11.547], [-0.57, 1.905, 11.712], [-3.897, 5.901, 11.874], [0.55, 5.95, 12.094], [-1.631, 5.126, 12.618], [1.723, 2.29, 12.754], [1.894, 4.602, 13.598], [-0.45, 7.503, 13.675], [-3.175, 9.969, 13.725], [0.316, 0.937, 14.172], [-4.762, 5.904, 14.187], [-2.008, 3.272, 14.239], [-2.579, 7.794, 14.81], [-0.109, 5.344, 14.846], [2.588, 2.654, 14.97], [-5.124, 8.057, 15.369], [-2.617, 5.397, 15.515], [0.044, 2.9, 15.576], [-1.532, 9.073, 16.546], [3.793, 3.948, 16.573], [1.116, 6.466, 16.611], [-3.976, 9.161, 17.257], [-1.361, 6.575, 17.298], [1.274, 4.009, 17.322], [-3.344, 4.633, 17.901], [-5.98, 7.249, 17.894], [-0.71, 2.064, 17.945], [-3.473, 7.124, 18.552], [1.794, 1.889, 18.571], [-0.844, 4.522, 18.6], [-0.621, 7.366, 19.648], [-3.219, 9.98, 19.636], [2.009, 4.76, 19.672], [-4.656, 5.945, 20.303], [0.579, 0.72, 20.32], [-2.046, 3.33, 20.331], [-2.689, 7.9, 20.96], [2.546, 2.672, 20.964], [-0.081, 5.287, 20.976], [-2.576, 5.413, 21.627], [-5.184, 8.021, 21.62], [0.046, 2.797, 21.63], [-1.498, 9.092, 22.7], [3.728, 3.869, 22.707], [1.119, 6.479, 22.712], [-1.375, 6.597, 23.373], [-3.987, 9.217, 23.363], [1.235, 3.985, 23.375], [-3.338, 4.639, 24.007], [-5.951, 7.262, 24.0], [-0.728, 2.027, 24.024], [-3.454, 7.136, 24.668], [1.773, 1.915, 24.684], [-0.846, 4.515, 24.694], [-0.596, 7.357, 25.76], [-3.215, 9.983, 25.742], [2.002, 4.761, 25.775], [-4.667, 5.937, 26.385], [0.583, 0.716, 26.425], [-2.043, 3.335, 26.431]]}, "structure_relaxed_in_r2scan": {"lattice_angstrom": [[3.921, 3.921, 0.0], [-7.841, 7.841, 0.0], [-4.498, 3.191, 42.899]], "species": ["Rh", "Rh", "Rh", "As", "As", "As", "As", "As", "As", "Rh", "Rh", "Rh", "Rh", "Rh", "Rh", "Si", "Si", "Si", "Si", "Ge", "Rh", "Rh", "Ge", "Ge", "Ge", "Si", "Si", "Si", "Si", "Ge", "Ge", "Ge", "Ge", "Si", "Si", "Si", "Si", "Ge", "Ge", "Ge", "Ge", "Si", "Si", "Si", "Si", "Ge", "Ge", "Ge", "Ge", "Si", "Si", "Si", "Si", "Ge", "Ge", "Ge", "Ge", "Si", "Si", "Si", "Si", "Ge", "Ge", "Ge", "Ge", "Si", "Si", "Si", "Si", "Ge", "Ge", "Ge", "Ge", "Si", "Si", "Si", "Si", "Ge", "Ge", "Ge", "Ge", "Si", "Si", "Si", "Si", "Ge", "Ge", "Ge", "Rh", "Ge", "Si", "Si", "Si", "Si", "Rh", "Rh", "Rh", "Rh", "Rh", "Rh", "As", "As", "As", "As", "As", "As", "Rh", "Rh", "Rh", "Rh", "Rh", "Rh", "As", "As", "As", "As", "As", "As", "Rh", "Rh", "Rh", "Rh", "Rh", "Rh", "As", "As", "As", "As", "As", "As", "Rh", "Rh", "Rh", "Rh", "Rh", "Rh", "As", "As", "As", "As", "As", "As", "Rh", "Rh", "Rh"], "cartesian_positions_angstrom": [[-0.778, 7.286, -15.902], [1.781, 4.69, -15.883], [-3.403, 9.967, -15.845], [-0.69, 4.821, -15.234], [1.888, 2.175, -15.213], [-3.288, 7.447, -15.212], [-1.003, 2.01, -14.179], [-3.561, 4.662, -14.143], [-6.186, 7.15, -14.024], [3.12, 3.38, -13.482], [0.461, 6.06, -13.477], [-2.058, 8.504, -13.467], [-1.43, 4.092, -12.871], [-4.085, 6.73, -12.837], [0.967, 1.659, -12.836], [-4.082, 9.164, -12.338], [1.127, 4.026, -12.283], [-1.709, 6.465, -12.246], [0.001, 0.154, -11.325], [-3.253, 3.706, -11.236], [-0.068, 5.408, -10.755], [-5.421, 8.126, -10.73], [-3.927, 6.006, -10.422], [-0.036, 2.596, -10.397], [-3.852, 9.968, -10.012], [1.748, 5.837, -9.218], [-1.815, 5.86, -9.165], [1.836, 1.972, -8.949], [-5.755, 5.888, -8.85], [-1.992, 3.889, -7.729], [-1.888, 7.738, -7.625], [1.963, 3.988, -7.628], [-5.881, 7.867, -7.517], [3.887, 3.929, -6.204], [-0.036, 3.923, -6.278], [-3.88, 3.916, -6.234], [-3.861, 7.848, -6.235], [0.0, 1.96, -4.852], [0.0, 5.881, -4.852], [-3.921, 5.881, -4.852], [-3.921, 9.802, -4.852], [-1.96, 9.802, -3.465], [1.96, 1.96, -3.465], [-1.96, 1.96, -3.465], [-1.96, 5.881, -3.465], [-5.881, 7.841, -2.079], [1.96, 3.921, -2.079], [-1.96, 3.921, -2.079], [-1.96, 7.841, -2.079], [-3.921, 3.921, -0.693], [-3.921, 7.841, -0.693], [3.921, 3.921, -0.693], [0.0, 3.921, -0.693], [-3.921, 5.881, 0.693], [-3.921, 9.802, 0.693], [0.0, 1.96, 0.693], [0.0, 5.881, 0.693], [-1.96, 1.96, 2.079], [-1.96, 5.881, 2.079], [-5.881, 5.881, 2.079], [1.96, 1.96, 2.079], [-1.96, 3.921, 3.465], [-1.96, 7.841, 3.465], [-5.881, 7.841, 3.465], [1.96, 3.921, 3.465], [3.921, 3.921, 4.852], [0.0, 3.921, 4.852], [0.0, 7.841, 4.852], [-3.921, 7.841, 4.852], [-0.032, 1.954, 6.238], [0.007, 5.888, 6.252], [-3.916, 5.875, 6.243], [-3.915, 9.795, 6.238], [-5.901, 9.792, 7.586], [-1.955, 9.748, 7.633], [-1.957, 5.867, 7.638], [-1.97, 1.989, 7.673], [-5.882, 7.825, 8.948], [1.894, 3.89, 8.982], [-1.894, 7.794, 9.059], [-1.94, 3.955, 9.104], [3.887, 3.938, 10.269], [-3.932, 7.769, 10.332], [0.032, 7.714, 10.546], [0.044, 4.079, 10.566], [-4.104, 9.789, 11.534], [-0.538, 1.883, 11.724], [-3.91, 5.894, 11.852], [0.529, 5.944, 12.091], [-1.652, 5.157, 12.594], [1.71, 2.392, 12.715], [1.95, 4.688, 13.585], [-0.485, 7.546, 13.595], [-3.159, 9.962, 13.705], [0.437, 0.95, 14.179], [-4.754, 5.957, 14.212], [-2.057, 3.32, 14.218], [-2.549, 7.822, 14.82], [-0.126, 5.383, 14.839], [2.616, 2.724, 14.949], [-5.049, 8.15, 15.244], [-2.611, 5.423, 15.512], [0.055, 2.927, 15.534], [-1.498, 9.11, 16.567], [3.838, 3.968, 16.575], [1.155, 6.499, 16.589], [-4.023, 9.144, 17.221], [-1.34, 6.584, 17.275], [1.271, 4.027, 17.288], [-3.318, 4.636, 17.925], [-5.987, 7.202, 17.935], [-0.698, 2.058, 17.955], [-3.464, 7.131, 18.52], [1.796, 1.894, 18.538], [-0.822, 4.533, 18.569], [-0.614, 7.356, 19.628], [-3.24, 9.968, 19.637], [2.001, 4.755, 19.647], [-4.639, 5.946, 20.274], [0.58, 0.732, 20.288], [-2.02, 3.338, 20.297], [-2.679, 7.899, 20.947], [2.54, 2.686, 20.961], [-0.067, 5.303, 20.97], [-2.583, 5.397, 21.593], [-5.197, 8.008, 21.576], [0.036, 2.782, 21.606], [-1.49, 9.099, 22.666], [3.736, 3.878, 22.681], [1.129, 6.49, 22.695], [-1.389, 6.592, 23.313], [-4.006, 9.198, 23.3], [1.227, 3.972, 23.324], [-3.357, 4.637, 23.99], [-5.961, 7.234, 23.979], [-0.738, 2.008, 24.011], [-3.451, 7.139, 24.624], [1.779, 1.91, 24.636], [-0.839, 4.526, 24.639], [-0.61, 7.346, 25.728], [-3.231, 9.965, 25.701], [1.989, 4.748, 25.749], [-4.673, 5.929, 26.322], [0.582, 0.696, 26.342], [-2.014, 3.342, 26.349]]}}], "notes_on_the_results": {"notes": ["at hole barriers under 0.13 eV the Fermi level is inside r²SCAN's own valence band, whose holes may hold the barrier up", "in its cell the two crystals have mixed, so the interface isn't abrupt: the barrier there is that of the mixed layer found, and not of the contact's own crystal and face, and the interface energy includes the heat of that reaction, as far as this thin cell and short search let it go", "the search could add or remove atoms at the chemical potentials given, as if from a reservoir, and the interface energy includes what that gained; had the two crystals been their only source, with pure elements left over, the same cells would give 0.74 J/m², or less if those elements reacted in turn"]}, "run_times": ["structure search with the learned potential PET-MAD (145 atoms): 765 s on 16 vCPUs (AMD EPYC).", "r²SCAN relaxation in our DFT code (145 atoms): 237 s on 16 vCPUs (AMD EPYC).", "r²SCAN single point in our DFT code (145 atoms): 674 s on 16 vCPUs (AMD EPYC)."]}